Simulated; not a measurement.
{"title": "On CuCl₂(001), one Cu atom takes 2 Me₂amd in exchange for the surface's halide", "sort": "ligand exchange", "process": "A model of a step in thermal atomic layer etching. Materials and reagents are varied systematically, so this pair needn't be a known or workable etch.", "surface": "CuCl₂(001). The reacting atom is one of the top Cu atoms, chosen for its low coordination. It starts with 4 Cl as neighbours, of which no Cl is terminal.", "notation": "Each energy is that of its equation's right side less the left, so it's negative where energy is released. What isn't in square brackets is a gas. Me₂amd is N,N'-dimethylacetamidinate.", "series": [{"series": "On chlorides, heavier halides and chlorinated surfaces, a metal atom takes 2 Me₂amd in exchange for the surface's halide", "what_changes": "the surface", "here": "CuCl₂(001)"}, {"series": "On CuCl₂(001), one Cu atom takes 2 of an anionic ligand in exchange for the surface's halide", "what_changes": "the ligand", "here": "Me₂amd"}, {"series": "On CuCl₂(001), one Cu atom takes one Me₂amd after another", "what_changes": "their number", "here": 2}, {"series": "On chlorides, heavier halides and chlorinated surfaces, a metal atom takes as many Me₂amd as its valence", "what_changes": "the surface", "here": "CuCl₂(001)"}], "method": {"slab": "The slab was cut from the crystal, at r²SCAN+rVV10's lattice, as a stoichiometric and nonpolar one whose ending the learned potential PET-MAD chose. Both its sides were relaxed in r²SCAN+rVV10 before its lowest atoms were held. Its ions start in high spin, all parallel. The searches for lower electronic states keep that order, and no Hubbard U is used. For this record DFT relaxed all but the 30 held atoms of the slab's 90 (Cu₃₀Cl₆₀), in a periodic cell of 13.04 by 13.04 Å at 101° (1.67 nm²) that is 27.5 Å high.", "dft": "Plane-wave PAW DFT in our DFT code, with a cutoff of 570 eV (around which the plane waves fade out), the Γ point alone, Gaussian smearing of 0.02 eV and a dipole correction. Each gas is one molecule in a box, at the same cutoff. Structures were converged on r²SCAN+rVV10's own forces, to 0.03 eV/Å unless a doubt says otherwise, by our optimiser, in which a learned potential only chooses the next point. Each energy is then a single point with a search for lower electronic states, magnetic ones included. The values in HSE06-D3(BJ), rev-vdW-DF2 and RPBE are such single points on r²SCAN+rVV10's structures, and not those methods' own minima or saddles. RPBE has no dispersion term, so can put a state that dispersion binds, as it does a large adsorbed molecule, far too high.", "search": "Each changed surface was searched with the potential PET-MAD-S 1.6, learned from r²SCAN without spin, with D3(BJ) added, in 144 to 576 relaxations from random starts, short hot dynamics, ligands placed anew and hops of anions. The lowest forms were then annealed and ranked again by a second learned potential, for further starts. Only forms in which every ligand is whole and bonded to the reacting atom, and no other metal atom has moved by over 1.6 Å, were counted. Those counts include a deeper search, from new starts and with more moves of anions, for the surface with 2 Me₂amd on its Cu atom and 2 Cl fewer and the surface without its Cu atom and 2 Cl. The vacancy was also searched without the limit on moves, which gained 0.1 eV at most. Molecules' shapes and spins were searched with the learned potential OrbMol-v2. DFT relaxed the lowest one or few of each, and its own lowest is given. A lower form may exist.", "crystal": "The bulk crystal is CuCl₂ in the space group C2/m, relaxed in r²SCAN+rVV10, with a 7×7×4 mesh of k-points. It starts as a ferromagnet, and its largest moment in μB ends at 0.7 in HSE06-D3(BJ), 0.5 in RPBE, 0.5 in rev-vdW-DF2 and 0.6 in r²SCAN+rVV10."}, "known_errors": ["This sort missed our check against the temperatures at which chlorosilanes and TiCl₄ begin to etch fluoride powders, which tests only an order. Over 17 cases, the energy of an atom's whole removal from one flat face in r²SCAN+rVV10 put 28 of 38 like pairs (74%) in the measured order, where the mark was 75% and chance gives 50%. Those cases rest on seven slabs, and no other ligand or sort of surface was tested.", "A search with twice the effort and another seed led DFT to a form of one of the changed surfaces over 0.1 eV lower in 11 of 46 repeated cases (by up to 1.33 eV). Those repeats were made without any deeper search. On halides, slabs with 1.5 to 2.1 times the atoms changed 12 cases' energies by 0.076 eV on average (2.1% of their mean size), and by at most 0.22. VASP, on the same structures and where it found the same total moments, changed 26 cases' energies by 0.035 eV on average (1.3% of their mean size), and by at most 0.18. A finer k-mesh changed 24 cases' energies by 0.007 eV on average (0.2% of their mean size), and by at most 0.08.", "With two or more ligands on the atom, one search alone can miss a far lower form. ", "Molecules and crystals passed our check of the changes between like cases, against measured or tabulated enthalpies, which include the vibrations that these energies lack. r²SCAN+rVV10's mean errors, with their shares of the enthalpies' mean size, were 0.17 eV (5%) for 19 sublimations of halides, 0.10 eV (9%) for 13 gaseous dimers and adducts, 0.31 eV (33%) for 9 gas reactions that each exchange two to four F for Cl (half of it from InF₃ alone) and 0.33 eV (35%) for 4 reactions that form gaseous acetylacetonates. In the first two groups its values mostly lie above the enthalpies. On r²SCAN+rVV10's structures the four shares were 4, 8, 50 and 52% in HSE06-D3(BJ); 11, 10, 39 and 46% in rev-vdW-DF2; 43, 42, 41 and 53% in RPBE; 4, 5, 35 and 24% in ωB97M-V.", "Energies are electronic ones, extrapolated to no smearing, with no zero-point, thermal or entropy terms and no spin–orbit coupling. They hold for this slab and coverage, and the slab's size wasn't varied for this case.", "These are differences between minima. No barrier was calculated, nor any decomposition of the ligands, and each gas is the one written molecule, though some would condense or form larger ones."], "doubts": ["Some of these results are doubtful; see the notes after them."], "values": [{"quantity": "energy to take up the last ligand from its acid", "definition": "[the surface with 1 Me₂amd on its Cu atom and 1 Cl fewer] + H(Me₂amd) → [the surface with 2 Me₂amd on its Cu atom and 2 Cl fewer] + HCl", "eV": {"r²SCAN+rVV10": 0.39, "HSE06-D3(BJ)": 1.08, "rev-vdW-DF2": -0.19, "RPBE": -0.03}, "agreement": "The 3 methods with dispersion disagree on the sign, and span 1.27 eV, at least twice the size of r²SCAN+rVV10's value."}, {"quantity": "energy for the atom to leave with its ligands", "definition": "[the surface with 2 Me₂amd on its Cu atom and 2 Cl fewer] → [the surface without its Cu atom and 2 Cl] + Cu(Me₂amd)₂", "eV": {"r²SCAN+rVV10": 2.49, "HSE06-D3(BJ)": 1.7, "rev-vdW-DF2": 2.68, "RPBE": 0.66}, "agreement": "The 3 methods with dispersion agree on the sign, and span 0.98 eV, or 39% of r²SCAN+rVV10's value. RPBE, without dispersion, has the same sign as r²SCAN+rVV10."}, {"quantity": "energy for the atom to leave as its plain halide", "definition": "[the starting surface] → [the surface without its Cu atom and 2 Cl] + CuCl₂", "eV": {"r²SCAN+rVV10": 3.57, "HSE06-D3(BJ)": 3.71, "rev-vdW-DF2": 2.79, "RPBE": 1.26}, "agreement": "The 3 methods with dispersion agree on the sign, and span 0.92 eV, or 26% of r²SCAN+rVV10's value. RPBE, without dispersion, has the same sign as r²SCAN+rVV10."}, {"quantity": "energy of the whole removal from this site", "definition": "[the starting surface] + 2 H(Me₂amd) → [the surface without its Cu atom and 2 Cl] + Cu(Me₂amd)₂ + 2 HCl", "eV": {"r²SCAN+rVV10": 4.16, "HSE06-D3(BJ)": 4.24, "rev-vdW-DF2": 3.57, "RPBE": 2.32}, "agreement": "The 3 methods with dispersion agree on the sign, and span 0.67 eV, or 16% of r²SCAN+rVV10's value. RPBE, without dispersion, has the same sign as r²SCAN+rVV10."}, {"quantity": "energy of the whole removal from the bulk crystal", "definition": "[one Cu atom's share of the bulk crystal] + 2 H(Me₂amd) → Cu(Me₂amd)₂ + 2 HCl", "eV": {"r²SCAN+rVV10": 2.61, "HSE06-D3(BJ)": 2.64, "rev-vdW-DF2": 2.34, "RPBE": 1.59}, "agreement": "The 3 methods with dispersion agree on the sign, and span 0.30 eV, or 11% of r²SCAN+rVV10's value. RPBE, without dispersion, has the same sign as r²SCAN+rVV10."}], "notes": ["In 5 of the slabs the program warned of a lower magnetic state than the order that is kept.", "In the search for the surface with 2 Me₂amd on its Cu atom and 2 Cl fewer, the learned potential met a form 1.26 eV below its own lowest, in which a ligand broke up or bonded to another atom than a metal's, and which DFT didn't calculate. That form was passed over, so the state may be metastable.", "With 2 Me₂amd, the Cu atom has moved 5.6 Å from its site, and is already partly removed.", "In RPBE and rev-vdW-DF2 a slab has next to no gap where r²SCAN+rVV10 gives it one, so those values are less sure.", "HSE06-D3(BJ)'s values are less sure, since the program warned of the surface with 1 Me₂amd on its Cu atom and 1 Cl fewer and the surface without its Cu atom and 2 Cl (changed order, lower energy magnetic state).", "rev-vdW-DF2's values are less sure, since the program warned of the starting surface, the surface with 1 Me₂amd on its Cu atom and 1 Cl fewer, the surface with 2 Me₂amd on its Cu atom and 2 Cl fewer, the surface without its Cu atom and 2 Cl and CuCl₂ (lower energy magnetic state, changed order, unconfirmed state, fractionally occupied shell).", "RPBE's values are less sure, since the program warned of the starting surface, the surface with 1 Me₂amd on its Cu atom and 1 Cl fewer, the surface with 2 Me₂amd on its Cu atom and 2 Cl fewer, the surface without its Cu atom and 2 Cl and CuCl₂ (lower energy magnetic state, changed orbitals)."], "states": {"about": "All of these are r²SCAN+rVV10's, unless a key names another method. An atom's number is its place in the cell, and a bonded neighbour is any atom within about 1.3 times the sum of the covalent radii. Atoms' moments are Hirshfeld's. A slab's gap and edges are those of the whole thin slab at its k-points, surface states and underside included, so they aren't the material's own. Where a molecule has no bound empty level, its LUMO is a state of its box. The dipole is the whole cell's, and is positive where its positive end is on top. Numbers differ from state to state. Positions are those of the reacting atom, its ligands and their bonded neighbours, or of the atoms around a vacancy, with the vacuum along +z.", "each": [{"state": "the starting surface", "formula": "Cu₃₀Cl₆₀", "bonded_neighbours_Å": {"Cu22": "Cl46 2.28, Cl54 2.28, Cl73 2.28, Cl81 2.28"}, "bonds_that_tie_it_to_the_surface_Å": {"Cu22": [2.28, 2.28, 2.28, 2.28]}, "bader_charges_e": {"Cu22": 1.01}, "moments_muB": {"cell": 30.0, "Cu22": 0.58, "sizes on the other Cu": "0.58 to 0.58"}, "gap_eV": {"r²SCAN+rVV10": 0.87, "HSE06-D3(BJ)": 2.53}, "band_edges_from_the_vacuum_eV": {"r²SCAN+rVV10": {"highest_filled": -7.12, "lowest_empty": -6.25}, "HSE06-D3(BJ)": {"highest_filled": -7.99, "lowest_empty": -5.46}}, "dipole_e_Å": 0.0, "positions_Å": "Cu22 5.84 7.99 13.11; Cl46 7.50 8.77 11.75; Cl54 5.40 6.21 11.75; Cl73 6.27 9.77 14.47; Cl81 4.18 7.21 14.47"}, {"state": "the surface with 1 Me₂amd on its Cu atom and 1 Cl fewer", "formula": "Cu₃₀C₄H₉N₂Cl₅₉", "other_starts_relaxed_by_dft_lie_higher_by_eV": [0.22, 0.28, 0.3], "bonded_neighbours_Å": {"Cu22": "N94 2.00, N90 2.02, Cl55 2.34, Cl54 2.37, Cl73 2.40"}, "bonds_that_tie_it_to_the_surface_Å": {"Cu22": [2.34, 2.37, 2.4]}, "ligands'_bonds_to_metal_atoms_Å": ["Me₂amd: N90–Cu22 2.02, N94–Cu22 2.00, N94–Cu25 2.01"], "rise_from_its_starting_place_Å": 1.63, "bader_charges_e": {"Cu22": 1.01, "N90": -1.28, "N94": -1.1, "sum over the ligands": -0.17}, "moments_muB": {"cell": 30.0, "Cu22": 0.58, "N94": 0.29, "sizes on the other Cu": "0.56 to 0.59"}, "gap_eV": {"r²SCAN+rVV10": 0.61, "HSE06-D3(BJ)": 2.31}, "dipole_e_Å": 1.18}, {"state": "the surface with 2 Me₂amd on its Cu atom and 2 Cl fewer", "formula": "Cu₃₀C₈H₁₈N₄Cl₅₈", "other_starts_relaxed_by_dft_lie_higher_by_eV": [0.0, 0.02, 0.19, 0.23, 0.36, 0.48], "bonded_neighbours_Å": {"Cu22": "N93 1.88, N108 1.89, N104 1.91, N89 1.91, C91 2.29, C106 2.31"}, "bonds_that_tie_it_to_the_surface_Å": {"Cu22": "none"}, "ligands'_bonds_to_metal_atoms_Å": ["Me₂amd: N89–Cu22 1.91, N93–Cu22 1.88", "Me₂amd: N104–Cu22 1.91, N108–Cu22 1.89"], "rise_from_its_starting_place_Å": 4.27, "bader_charges_e": {"Cu22": 1.11, "N89": -1.17, "N93": -1.18, "N104": -1.18, "N108": -1.24, "sum over the ligands": -0.22}, "moments_muB": {"cell": 28.0, "Cu22": 0.0, "sizes on the other Cu": "0.42 to 0.59"}, "gap_eV": {"r²SCAN+rVV10": 0.06, "HSE06-D3(BJ)": 0.47}, "band_edges_from_the_vacuum_eV": {"HSE06-D3(BJ)": {"highest_filled": -5.2, "lowest_empty": -4.73}}, "dipole_e_Å": 1.15, "positions_Å": "Cu22 4.59 4.71 17.38; N89 4.90 6.48 16.72; C90 4.18 7.27 15.75; C91 6.18 6.14 16.54; C92 7.12 6.78 15.60; N93 6.43 5.11 17.36; C94 7.56 4.23 17.23; H95 4.60 8.29 15.74; H96 4.26 6.87 14.73; H97 3.14 7.34 16.03; H98 7.94 6.11 15.34; H99 6.61 7.10 14.69; H100 7.53 7.69 16.05; H101 8.47 4.81 17.05; H102 7.45 3.53 16.39; H103 7.68 3.67 18.15; N104 4.39 2.89 17.93; C105 5.18 1.75 17.54; C106 3.07 3.00 17.73; C107 2.09 1.89 17.63; N108 2.77 4.29 17.66; C109 1.45 4.80 17.36; H110 4.57 0.85 17.45; H111 5.65 1.90 16.57; H112 5.96 1.57 18.28; H113 1.76 1.77 16.59; H114 2.51 0.95 17.97; H115 1.21 2.13 18.22; H116 0.89 4.92 18.29; H117 0.89 4.17 16.68; H118 1.54 5.79 16.91"}, {"state": "H(Me₂amd)", "formula": "C₄H₁₀N₂", "other_starts_relaxed_by_dft_lie_higher_by_eV": [0.05], "bonded_neighbours_Å": {"H1": "N2 1.00"}, "bader_charges_e": {"H1": 0.39, "N6": -1.24}}, {"state": "HCl", "formula": "HCl", "bonded_neighbours_Å": {"H1": "Cl2 1.28"}, "bader_charges_e": {"H1": 0.29, "Cl2": -0.29}}, {"state": "the surface without its Cu atom and 2 Cl", "formula": "Cu₂₉Cl₅₈", "other_starts_relaxed_by_dft_lie_higher_by_eV": [0.18, 0.59], "bonded_neighbours_Å": {"Cl53": "Cu24 2.13, Cu10 2.65", "Cl45": "Cu18 2.13, Cu6 2.65", "Cu24": "Cl53 2.13, Cl84 2.23, Cl61 2.26, Cl81 2.55", "Cu18": "Cl45 2.13, Cl69 2.23, Cl39 2.26, Cl70 2.55", "Cu10": "Cl54 2.27, Cl51 2.28, Cl62 2.29, Cl59 2.32, Cl53 2.65", "Cu6": "Cl54 2.27, Cl51 2.28, Cl46 2.29, Cl43 2.32, Cl45 2.65"}, "moments_muB": {"cell": 29.0, "sizes on the other Cu": "0.57 to 0.59"}, "gap_eV": {"r²SCAN+rVV10": 0.5, "HSE06-D3(BJ)": 2.05}, "dipole_e_Å": 0.07, "positions_Å": "Cu6 9.26 7.32 13.03; Cu10 7.19 4.78 13.03; Cu18 7.91 10.75 12.78; Cu24 3.55 5.42 12.78; Cl45 7.45 8.87 11.88; Cl53 5.30 6.25 11.88"}, {"state": "Cu(Me₂amd)₂", "formula": "CuC₈H₁₈N₄", "bonded_neighbours_Å": {"Cu1": "N21 1.98, N2 1.98, N6 1.98, N17 1.98"}, "bader_charges_e": {"Cu1": 1.07, "N2": -1.29, "N6": -1.29, "N17": -1.29, "N21": -1.29}, "moments_muB": {"molecule": 1.0, "Cu1": 0.61}, "homo_lumo_gap_eV": {"r²SCAN+rVV10": 1.64, "HSE06-D3(BJ)": 3.41}, "positions_Å": "Cu1 10.06 9.51 9.52; N2 11.19 8.33 8.41; C3 11.50 6.97 8.06; C4 11.84 9.37 7.92; C5 12.96 9.25 6.93; N6 11.36 10.51 8.41; C7 11.87 11.81 8.07; H8 10.84 6.30 8.61; H9 12.53 6.69 8.31; H10 11.35 6.76 6.99; H11 13.35 10.22 6.64; H12 12.61 8.73 6.03; H13 13.76 8.65 7.35; H14 12.93 11.94 8.35; H15 11.78 12.04 7.00; H16 11.30 12.56 8.61; N17 8.93 10.70 10.64; C18 8.62 12.07 10.96; C19 8.27 9.66 11.12; C20 7.14 9.72 12.10; N21 8.75 8.52 10.62; C22 8.23 7.23 10.98; H23 9.32 12.72 10.43; H24 7.61 12.36 10.66; H25 8.73 12.29 12.03; H26 7.37 9.10 12.98; H27 6.24 9.30 11.65; H28 6.94 10.73 12.43; H29 7.15 7.13 10.77; H30 8.74 6.47 10.39; H31 8.38 6.98 12.04"}, {"state": "CuCl₂", "formula": "CuCl₂", "bonded_neighbours_Å": {"Cu1": "Cl2 2.03, Cl3 2.03"}, "bader_charges_e": {"Cu1": 0.87, "Cl3": -0.43}, "moments_muB": {"molecule": 1.0, "Cu1": 0.49, "Cl2": 0.26, "Cl3": 0.26}}]}, "notes_on_the_results": {"doubts": ["In the surface with 1 Me₂amd on its Cu atom and 1 Cl fewer one Me₂amd is more a radical than an anion, with a Bader charge of -0.2 and a moment of 0.5 μB.", "In the surface with 2 Me₂amd on its Cu atom and 2 Cl fewer no anion ties that atom to the surface, and CuC₈H₁₈N₄ is held as a cation, with a Bader charge of +0.9. So that state is an ion pair, and not an adsorbed neutral molecule.", "In the surface with 2 Me₂amd on its Cu atom and 2 Cl fewer Cu22 has lost its one unpaired spin, so it has gained or lost an electron, which the equation doesn't show.", "In the surface with 2 Me₂amd on its Cu atom and 2 Cl fewer the gap has closed, or nearly, so electrons have probably moved in a way that this functional and cell describe poorly."]}, "run_times": ["r²SCAN+rVV10 relaxation in our DFT code, with the learned potential PET-MAD choosing the steps, 19 runs (87 to 118 atoms): 189 to 1,087 s each on 16 vCPUs (AMD EPYC, Intel Xeon).", "r²SCAN+rVV10 single point in our DFT code, with a search for lower electronic states, 19 runs (87 to 118 atoms): 120 to 737 s each on 16 vCPUs (AMD EPYC, Intel Xeon, Intel Xeon 6975P-C, Intel Xeon Platinum 8488C).", "search for low forms with the learned potential PET-MAD and D3(BJ), 7 runs (87 to 118 atoms): 1,309 to 4,332 s each on 16 vCPUs (AMD EPYC).", "search for low forms with the learned potential PET-MAD and D3(BJ) (90 atoms): 885 s on 32 vCPUs (Intel Xeon).", "rev-vdW-DF2 single point in our DFT code, with a search for lower electronic states, 5 runs (87 to 118 atoms): 92 to 610 s each on 16 vCPUs (AMD EPYC, Intel Xeon).", "RPBE single point in our DFT code, with a search for lower electronic states, 5 runs (87 to 118 atoms): 75 to 152 s each on 16 vCPUs (AMD EPYC).", "HSE06-D3(BJ) single point in our DFT code, with a search for lower electronic states, 4 runs (87 to 104 atoms): 19 to 49 s each on one H200.", "anneals by molecular dynamics, and relaxations with a learned potential, and not DFT, 4 runs (87 to 118 atoms): 73 to 106 s each on one shared H100.", "HSE06-D3(BJ) single point in our DFT code, with a search for lower electronic states (118 atoms): 42 s on one H100.", "search for a molecule's low forms with the learned potential OrbMol-v2, 4 runs (2 to 31 atoms): 9 to 279 s each on 8 vCPUs (AMD EPYC).", "r²SCAN+rVV10 relaxation of a molecule in our DFT code, with the learned potential OrbMol-v2 choosing the steps, 5 runs (2 to 31 atoms): 13 to 285 s each on 16 vCPUs (AMD EPYC).", "r²SCAN+rVV10 single point of a molecule in our DFT code, with a search for lower electronic states, 4 runs (2 to 16 atoms): 37 to 78 s each on 8 vCPUs (AMD EPYC).", "rev-vdW-DF2 single point of a molecule in our DFT code, with a search for lower electronic states, 3 runs (2 to 16 atoms): 21 to 66 s each on 8 vCPUs (AMD EPYC).", "RPBE single point of a molecule in our DFT code, with a search for lower electronic states, 3 runs (2 to 16 atoms): 9 to 74 s each on 8 vCPUs (AMD EPYC).", "HSE06-D3(BJ) single point of a molecule in our DFT code, with a search for lower electronic states, 2 runs (16 to 31 atoms): 27 to 146 s each on 16 vCPUs (AMD EPYC).", "ωB97M-V single point of a molecule in our DFT code, with a search for lower electronic states (16 atoms): 129 s on 16 vCPUs (AMD EPYC).", "HSE06-D3(BJ) single point of a molecule in our DFT code, with a search for lower electronic states (2 atoms): 17 s on 8 vCPUs (AMD EPYC).", "ωB97M-V single point of a molecule in our DFT code, with a search for lower electronic states (2 atoms): 60 s on 8 vCPUs (AMD EPYC).", "r²SCAN+rVV10 single point of a molecule in our DFT code, with a search for lower electronic states (31 atoms): 138 s on 16 vCPUs (AMD EPYC).", "rev-vdW-DF2 single point of a molecule in our DFT code, with a search for lower electronic states (31 atoms): 80 s on 16 vCPUs (AMD EPYC).", "RPBE single point of a molecule in our DFT code, with a search for lower electronic states (31 atoms): 68 s on 16 vCPUs (Intel Xeon).", "a run of our DFT code that needed more memory (31 atoms): 455 s on 16 vCPUs (Intel Xeon).", "ωB97M-V single point of a molecule in our DFT code, with a search for lower electronic states (31 atoms): 37 s on one H100.", "HSE06-D3(BJ) single point of a molecule in our DFT code, with a search for lower electronic states (3 atoms): 17 s on one H200.", "ωB97M-V single point of a molecule in our DFT code, with a search for lower electronic states (3 atoms): 19 s on one H200.", "r²SCAN+rVV10 single point of the bulk crystal in our DFT code, with a search for lower electronic states (3 atoms): 8 s on 16 vCPUs (AMD EPYC).", "rev-vdW-DF2 single point of the bulk crystal in our DFT code, with a search for lower electronic states (3 atoms): 7 s on 16 vCPUs (AMD EPYC).", "RPBE single point of the bulk crystal in our DFT code, with a search for lower electronic states (3 atoms): 7 s on 16 vCPUs (AMD EPYC).", "HSE06-D3(BJ) single point of the bulk crystal in our DFT code, with a search for lower electronic states (3 atoms): 12 s on one H100."]}